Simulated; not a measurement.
{"formula": "Cr4InGeC2", "space_group": "P-6m2", "property": "optical response and colour of a metal", "method": {"name": "r²SCAN", "program": "dft", "known_error": "In our tests on 21 metals, its reflectance near 633 nm missed the measured one by 4 percentage points in the median, but by 19 to 28 in copper, TiN and AuAl₂, and in an earlier test by 38 in VN."}, "notes": ["The spectrum is that of independent particles, without local fields or spin–orbit coupling. The free electrons' damping isn't calculated, but taken as 0.1 eV. The transitions between bands are smeared by 0.1 eV, and their lifetimes, which would smooth peaks and dips, are left out.", "A reflectance is a flat surface's at normal incidence, and the colour is that of its mirror reflection in daylight. They and ε are means over polarisations. The film is free-standing and has that mean ε, and the sunlight is AM1.5G. The sphere is far smaller than the wavelength, and a value for a range is a mean over photon energy. The dip is the lowest clear local minimum from 390 to 750 nm, and its place is only rough.", "These are the figures of the magnetic order that is given, and can change much with that order. The plasma energy and colour can be far off if the moments are false.", "The lowest plasmon is taken as the first energy at which ε₁ rises through zero with an ε₂ under 2, or under 5 if that zero is sharp. The strongest peak of energy loss can lie far higher. Over 8 eV ε₁ often grazes zero, so the plasmon can be many eV wide, and another zero could have counted. Its energy hasn't been tested against measurement.", "The remaining notes are on the crystal's structure and ground state.", "r²SCAN puts the magnetic metals Cr, Fe and Co too low in energy beside many of their compounds, so one that has been made can seem unstable, most of all where that element is among its competing phases.", "r²SCAN can give a metal moments that are too large, or that the real one lacks, and can choose the wrong order."], "values": {"unscreened_plasma_energy_of_free_electrons_eV": 3.24, "least_unscreened_plasma_energy_over_polarisations_eV": 1.57, "polarisation_of_plasmon_and_onset": "across c", "lowest_plasmon_eV": 13.25, "interband_onset_eV": null, "reflectance_percent": {"450 nm": 50, "550 nm": 50, "633 nm": 51, "650 nm": 51}, "permittivity_at_633_nm": {"ε1": 8.0, "ε2": 22}, "dip_in_reflectance": {"wavelength_nm": 390, "reflectance_percent": 44}, "interband_ε2": {"0.5 eV": 28, "0.75 eV": 29, "1 eV": 28, "1.25 eV": 26, "1.5 eV": 26, "2 eV": 23, "3 eV": 15, "5 eV": 11}, "colour_CIELAB": {"L*": 77, "a*": 1, "b*": 1, "C*": 1}, "sunlight_absorbed_by_an_opaque_piece_percent": 47, "daylight_through_a_10_nm_film_percent": 21, "width_of_hyperbolic_range_eV": 0.0, "absorption_of_a_small_sphere_in_water_um2_per_um3": {"400 to 700 nm": 12, "700 to 1350 nm": 4.2}, "mean_interband_ε2_from_800_to_2500_nm": 27}, "structure": {"cell": {"a": 3.053, "c": 12.648}, "sites": [["Cr", "2g", 0, 0, 0.3422], ["Cr", "2h", "1/3", "2/3", 0.1834], ["In", "1a", 0, 0, 0], ["Ge", "1d", "1/3", "2/3", 0.5], ["C", "2i", "2/3", "1/3", 0.2618]], "relaxed_in": "r²SCAN", "starting_structure": "a calculated one from the Open Quantum Materials Database"}, "ground_state": {"method": "r²SCAN", "program": "dft", "energy_above_hull_meV_per_atom": 2, "magnetic_order": "ferrimagnetic"}, "notes_on_the_results": {"notes": ["The free electrons' plasma energy is 3.24 eV (3.8 across c and 1.6 along c). The plasmon is given for light polarised across c, where the crystal conducts best. That polarisation's ε₁ first rises through zero at 0.60 eV, but with an ε₂ of 33 that is too damped to count as a plasmon. The lowest zero that is sharp, or has little loss, is the plasmon at 13.25 eV.", "Up to 8 eV, the mean ε₂ of the transitions between bands has a local peak of 17 at 4.6 eV. For light polarised across c, the ε₂ of the transitions between bands is already over 1 at 0.3 eV, the lowest energy that is looked at, so no onset is given. A clear window, in which it stays under 1 just above the plasmon, is looked for only where the plasmon lies under 5 eV.", "Between 0.5 and 5 eV, a small sphere of it in water absorbs with its most prominent peak at 4.08 eV, where its cross-section for each volume is 31 μm² per μm³ and ε is −1.1 + 13i for the polarisation that absorbs most. By 5 eV that cross-section has risen further, to 47. The sphere's plasmon needs ε₁ near −3.5 and a small ε₂.", "From 3.81 eV to 4.17 eV, ε₁ is negative for one polarisation and positive for another, and that is the widest of several such stretches. But to count as hyperbolic it has to be larger in size than ε₂ in both, and no such range is 0.05 eV wide. Within that stretch it comes nearest at 3.99 eV, where ε is −2.1 + 14i across c and 2.0 + 13i along c."]}, "run_times": {"this_property": ["r²SCAN single point with independent-particle optics (8 atoms, 1,024 k-points, 101 bands, k·p interpolation between the k-points, spin-polarised): 2.8 min on 4 vCPUs (AMD EPYC)."]}}